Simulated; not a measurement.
{"conductor": "Co (hcp)", "space_group": "P6_3/mmc (194)", "shape": "a free-standing (0001) film", "atoms_in_the_bare_cut's_repeat": "Co4", "cover_on_the_upper_face": "N", "nominal_thickness_nm_at_PBEsol's_lattice": 0.79, "series": ["The (0001) films of Co (hcp), with N on the upper face", "Covers on the 0.79 nm (0001) film of Co (hcp)"], "about": "The ballistic conductance counts the channels that are open along the current, with the atoms at rest. It's the most that this perfect periodic structure could pass, with ideal contacts, and isn't a resistivity: a real line conducts far less once it's longer than a mean free path, and roughness can scatter its surface's states most.", "method": "Plane-wave PAW DFT in VASP, in PBEsol, r²SCAN and RPBE, at 450 eV, with the datasets N and Co, about 13 Å of vacuum and no dipole correction. The structure is PBEsol's, and in r²SCAN and RPBE it's scaled evenly to that method's own bulk volume, without being relaxed again. The self-consistent run, which gives the work function, has a Gaussian smearing of 0.06 eV, and k-points that span 60 Å or more. In its fixed potential we took the bands and their slopes at 1881 k-points in PBEsol, on a mesh that is 3 times as fine near the Fermi level. Our own script then continued each level linearly across its cell of that mesh, found the chemical potential at 300 K, and averaged the number of open channels over the electrons' energies. The bulk's values are calculated likewise, along the same direction. The nominal thickness is that of a layer that holds the conductor's atoms at the bulk's mean volume for an atom. The adsorption energy is over the bare film and half of a molecule of N2, at 0 K and with no zero-point energy, so a negative one binds. 1 fΩ m² is 10⁻¹⁵ Ω m², and one quantum is 77.5 µS.", "structure_found_by": "It's a flat cut through the crystal. It keeps PBEsol's bulk lattice along its plane, in the shortest repeat. PBEsol relaxed all its atoms, both as cut and from a shaken start with no symmetry. The shaken one ended no lower, to within 4 meV, so PBEsol then relaxed the other. Longer repeats and other packings weren't searched, so it needn't be the lowest form, and a real film might reconstruct or break up. One N atom in each 2 of those repeats was then set on the upper face at 6 places in turn, and the whole film was shaken and relaxed in PBEsol. Those ended up to 0.17 eV apart, and PBEsol relaxed the lowest, in any symmetry that it nearly had and that cost it no energy. It did the same for the next that was over 0.02 eV higher, and this is the lower of the two. Other coverages, other orders and starts beneath the face weren't tried. The cover has one atom in every 2 repeats of the bare film, or 9.6 per nm². It's perfectly ordered, so it changes the bands but scatters nothing. Its atoms lie 2.5 Å apart, in rows that are 4.3 Å apart and run at 60° to [11-20] and 30° to [1-100]. PBEsol's relaxation has 0.1 eV of smearing, and k-points that span 40 Å or more. With those it also tried a start with parallel moments and one with mixed signs, and larger moments where a start didn't settle. As in the bulk, it was relaxed with moments, and the lowest state was kept. The other methods start from its moments. Each method's final run also started from larger moments, whose state is taken, with no further relaxation, if it's over 3 meV lower. Another magnetic order may be lower still. The bare film, with which it's compared, is magnetic.", "tests": "Our sums gave free electrons' exact conductance within 1% in one, two and three dimensions, but they can miscount at a node or a small gap, usually upwards, unless the mesh there is very fine. Several metals' bulk conductances are within about 1% of those that a second code, our DFT code, gave by another method, and CoSi's and CuAl2's within 3%. A finer mesh moved most tested bulks' by at most about 1%. In seven films, of Cu, Ru, Mo, NiAl, MoP, CoSi and NbAs, a cutoff of 600 eV, 5 Å more vacuum, denser k-points or a finer mesh for the bands moved r²SCAN's conductance by at most 1.1%, its excess energy by 0.4% and its work function by 0.03 eV (0.7%). ", "lab_check": "The conductance hasn't been checked against measurements. The work functions missed our check, on 24 clean faces of ten elements, in films of 1.5 nm or more, against Derry, Kern and Worth's recommended values (as arXiv:1902.07811 quotes them). On average r²SCAN's were 0.28 eV (5.9%) off, PBEsol's 0.20 eV (4.2%) and RPBE's 0.41 eV (8.7%), mostly too low, where our mark was 5%. Their changes between faces were 38 to 43% off, against a mark of 35%, though about 89% had the right sign.", "doubts": ["Some of these results are doubtful; see the notes after them."], "results": {"PBEsol": {"ballistic_conductance_along": {"[11-20]": {"in_quanta_of_2e2_over_h_per_nm_of_width": 10.8, "per_area_of_the_cross_section_per_fOhm_m2": 1.05, "the_bulk's_per_fOhm_m2": 1.12, "over_the_bulk's": 0.942, "over_the_bare_film's": 0.849, "quanta_with_the_chemical_potential_shifted_by_eV": {"-0.2": 10.5, "-0.1": 10.8, "+0.1": 10.2, "+0.2": 9.92}, "percent_in_the_up_spin": 40, "conductivity_over_the_bulk's_if_all_states_had_one_lifetime": 0.612}, "[1-100]": {"in_quanta_of_2e2_over_h_per_nm_of_width": 11.0, "per_area_of_the_cross_section_per_fOhm_m2": 1.08, "the_bulk's_per_fOhm_m2": 1.09, "over_the_bulk's": 0.991, "over_the_bare_film's": 0.895, "quanta_with_the_chemical_potential_shifted_by_eV": {"-0.2": 11.1, "-0.1": 11.2, "+0.1": 10.9, "+0.2": 11.3}, "percent_in_the_up_spin": 41, "conductivity_over_the_bulk's_if_all_states_had_one_lifetime": 0.652}}, "density_of_states_at_the_chemical_potential_per_eV_and_atom_of_the_conductor": 1.06, "the_bulk's_density_of_states": 0.832, "mean_of_the_two_faces'_work_functions_eV": 5.63, "adsorption_energy_eV_per_atom": -0.3, "moments_in_the_atoms'_spheres_muB": {"least": -0.04, "most": 1.7, "sum": 11.23}}, "r²SCAN": {"lengths_scaled_by": 1.0093, "ballistic_conductance_along": {"[11-20]": {"in_quanta_of_2e2_over_h_per_nm_of_width": 8.27, "per_area_of_the_cross_section_per_fOhm_m2": 0.801, "the_bulk's_per_fOhm_m2": 1.06, "over_the_bulk's": 0.755, "over_the_bare_film's": 0.771, "quanta_with_the_chemical_potential_shifted_by_eV": {"-0.2": 8.58, "-0.1": 8.69, "+0.1": 7.9, "+0.2": 8.54}, "percent_in_the_up_spin": 43, "conductivity_over_the_bulk's_if_all_states_had_one_lifetime": 0.435}, "[1-100]": {"in_quanta_of_2e2_over_h_per_nm_of_width": 8.86, "per_area_of_the_cross_section_per_fOhm_m2": 0.858, "the_bulk's_per_fOhm_m2": 1.03, "over_the_bulk's": 0.834, "over_the_bare_film's": 0.856, "quanta_with_the_chemical_potential_shifted_by_eV": {"-0.2": 9.3, "-0.1": 9.24, "+0.1": 9.03, "+0.2": 9.69}, "percent_in_the_up_spin": 44, "conductivity_over_the_bulk's_if_all_states_had_one_lifetime": 0.511}}, "density_of_states_at_the_chemical_potential_per_eV_and_atom_of_the_conductor": 0.746, "the_bulk's_density_of_states": 0.786, "mean_of_the_two_faces'_work_functions_eV": 5.63, "adsorption_energy_eV_per_atom": 0.32, "moments_in_the_atoms'_spheres_muB": {"least": -0.06, "most": 1.92, "sum": 13.49}}, "RPBE": {"lengths_scaled_by": 1.0247, "ballistic_conductance_along": {"[11-20]": {"in_quanta_of_2e2_over_h_per_nm_of_width": 10.0, "per_area_of_the_cross_section_per_fOhm_m2": 0.955, "the_bulk's_per_fOhm_m2": 1.07, "over_the_bulk's": 0.896, "over_the_bare_film's": 0.856, "quanta_with_the_chemical_potential_shifted_by_eV": {"-0.2": 9.91, "-0.1": 9.91, "+0.1": 10.0, "+0.2": 9.31}, "percent_in_the_up_spin": 41, "conductivity_over_the_bulk's_if_all_states_had_one_lifetime": 0.568}, "[1-100]": {"in_quanta_of_2e2_over_h_per_nm_of_width": 10.4, "per_area_of_the_cross_section_per_fOhm_m2": 0.988, "the_bulk's_per_fOhm_m2": 1.04, "over_the_bulk's": 0.954, "over_the_bare_film's": 0.917, "quanta_with_the_chemical_potential_shifted_by_eV": {"-0.2": 10.3, "-0.1": 10.1, "+0.1": 10.5, "+0.2": 10.5}, "percent_in_the_up_spin": 42, "conductivity_over_the_bulk's_if_all_states_had_one_lifetime": 0.609}}, "density_of_states_at_the_chemical_potential_per_eV_and_atom_of_the_conductor": 1.04, "the_bulk's_density_of_states": 0.903, "mean_of_the_two_faces'_work_functions_eV": 5.38, "adsorption_energy_eV_per_atom": 0.39, "moments_in_the_atoms'_spheres_muB": {"least": -0.04, "most": 1.76, "sum": 12.1}}}, "agreement_on_the_conductance_per_area": {"[11-20]": {"range_across_methods_as_percent_of_their_mean": 27, "it_is": "below the bulk's in every method"}, "[1-100]": {"range_across_methods_as_percent_of_their_mean": 23, "it_is": "within 3% of the bulk's in at least one method"}}, "inside_the_film": {"about": "In PBEsol. The shares of the conductance along [11-20] weigh each state by its projections on the atoms' spheres, which favour d orbitals.", "layers": 4, "spacings_of_the_top_layers_in_the_bulk_and_here_A": [[1.981, 1.996], [1.981, 2.005], [1.981, 1.929]], "the_cover": {"atoms_per_nm2": 9.6, "height_over_the_conductor's_highest_atom_A": 0.98, "bonds_within_1.25_times_its_shortest_A": {"Co": [1.73, 1.76, 1.76]}, "percent_of_the_conductance": 3.4}, "percent_of_the_conductance_by_layer_from_the_top": [["Co2", 30.0], ["Co2", 24.8], ["Co2", 17.9], ["Co2", 23.8]]}, "structure_in_PBEsol": {"repeat_A": [[3.681, 2.1252, 0.0], [-1.227, 2.1252, 0.0]], "currents'_directions": {"[11-20]": [1.0, 0.0, 0.0], "[1-100]": [0.0, -1.0, 0.0]}, "atoms_A": [["Co", 2.473, 1.424, 7.513], ["Co", 1.244, 0.715, 9.431], ["Co", 2.484, 1.431, 11.435], ["Co", 1.227, 0.705, 13.404], ["Co", 3.701, 3.55, 7.503], ["Co", 2.474, 2.842, 9.443], ["Co", 3.708, 3.554, 11.45], ["Co", 2.497, 2.855, 13.473], ["N", 2.42, 1.394, 14.452]], "their_moments_muB": [1.7, 1.61, 1.65, 0.95, 1.7, 1.61, 1.55, 0.51, -0.04]}, "notes_on_the_results": {"doubts": ["A start with moments didn't settle or gave no result, so a lower magnetic state may be missed."]}, "run_times": ["PBEsol relaxation of a bulk crystal, in VASP, 2 runs (2 atoms): 19 to 57 s each on 16 vCPUs (AMD EPYC).", "PBEsol bands of a bulk crystal, in VASP (2 atoms): 169 s on 16 vCPUs (AMD EPYC).", "r²SCAN relaxation of a bulk crystal, in VASP, 2 runs (2 atoms): 47 to 175 s each on 16 vCPUs (AMD EPYC).", "r²SCAN bands of a bulk crystal, in VASP (2 atoms): 511 s on 16 vCPUs (AMD EPYC).", "RPBE relaxation of a bulk crystal, in VASP, 2 runs (2 atoms): 31 to 58 s each on 16 vCPUs (AMD EPYC).", "RPBE bands of a bulk crystal, in VASP (2 atoms): 154 s on 16 vCPUs (AMD EPYC).", "PBEsol relaxation of a film, in VASP, 13 runs (4 to 9 atoms): 60 to 1,926 s each on 16 vCPUs (AMD EPYC, Intel Xeon).", "PBEsol single point of a film, in VASP, 9 runs (4 to 9 atoms): 35 to 2,577 s each on 16 vCPUs (AMD EPYC, Intel Xeon).", "single point or bands in VASP, with no result, 3 runs: 1,305 to 6,663 s each on 16 vCPUs (AMD EPYC, Intel Xeon).", "PBEsol bands of a film, in VASP, 2 runs (4 to 9 atoms): 594 to 3,269 s each on 16 vCPUs (AMD EPYC, Intel Xeon).", "PBEsol single point of a bulk crystal, in VASP (2 atoms): 36 s on 16 vCPUs (AMD EPYC).", "r²SCAN bands of a film, in VASP, 2 runs (4 to 9 atoms): 1,526 to 9,147 s each on 16 vCPUs (AMD EPYC).", "r²SCAN single point of a film, in VASP, 4 runs (4 to 9 atoms): 387 to 2,888 s each on 16 vCPUs (AMD EPYC).", "r²SCAN single point of a bulk crystal, in VASP (2 atoms): 75 s on 16 vCPUs (AMD EPYC).", "RPBE bands of a film, in VASP, 2 runs (4 to 9 atoms): 569 to 4,252 s each on 16 vCPUs (AMD EPYC).", "RPBE single point of a film, in VASP, 4 runs (4 to 9 atoms): 122 to 432 s each on 16 vCPUs (AMD EPYC).", "RPBE single point of a bulk crystal, in VASP (2 atoms): 36 s on 16 vCPUs (AMD EPYC).", "PBEsol relaxation of a film, in VASP, which ended unfinished (9 atoms): 4,715 s on 16 vCPUs (AMD EPYC).", "PBEsol relaxation of a molecule, in VASP, 2 runs (2 atoms): 8 to 25 s each on 16 vCPUs (AMD EPYC, Intel Xeon).", "PBEsol single point of a molecule, in VASP (2 atoms): 11 s on 16 vCPUs (AMD EPYC).", "r²SCAN relaxation of a molecule, in VASP, 2 runs (2 atoms): 21 to 35 s each on 16 vCPUs (AMD EPYC).", "r²SCAN single point of a molecule, in VASP (2 atoms): 20 s on 16 vCPUs (AMD EPYC).", "RPBE relaxation of a molecule, in VASP, 2 runs (2 atoms): 7 to 18 s each on 16 vCPUs (AMD EPYC, Intel Xeon).", "RPBE single point of a molecule, in VASP (2 atoms): 19 s on 16 vCPUs (AMD EPYC)."]}